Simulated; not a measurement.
{"formula": "KCu2(SO4)2(OH)2", "space_group": "C2/m", "property": "Bader charges", "method": {"name": "r²SCAN, with Bader's analysis of the density", "program": "our DFT code", "known_error": "In our tests on over 100 crystals, our DFT code's and VASP's mean charges of an element differed by 0.01 e in the median, and by about 0.3 e at most, in perchlorates, where our DFT code's match a calculation with all the electrons."}, "notes": ["Sites are numbered by element in the order of the structure's list, and are given only where an element's atoms differ by 0.05 e or more.", "A range is over the atoms of one site, which the magnetic order or its distortion makes unlike.", "A Bader charge is not an oxidation state: in a salt it's usually smaller, and in an alloy it also counts how the atoms share the space.", "Our own script averages the atoms' charges, and gives any maximum of the density on a bond between two like atoms of a non-metal or metalloid to those atoms.", "The remaining notes are on the crystal's structure and ground state.", "r²SCAN can choose the wrong magnetic order, or give one to a crystal that really has none."], "caution": "The crystal's structure or ground state is in some doubt; see the notes after the results.", "values": {"mean_charges_e": {"K": 0.9, "Cu": 1.36, "H": 0.62, "S": 4.06, "O": -1.3}, "charges_of_unlike_sites_e": {"Cu": {"from": 1.32, "to": 1.39}, "O1": -1.03, "O2": -1.39, "O3": -1.43, "O4": {"from": -1.37, "to": -1.27}}, "mean_basin_volumes_Å3": {"K": 18.4, "Cu": 9.0, "H": 2.2, "S": 3.5, "O": 14.6}}, "structure": {"cell": {"a": 9.189, "b": 6.198, "c": 7.855, "beta": 119.87}, "sites": [["K", "2a", 0, 0, 0], ["Cu", "4f", 0.25, 0.25, 0.5], ["H", "4i", 0.2057, 0, 0.6951], ["S", "4i", 0.425, 0, 0.2125], ["O", "4i", 0.1683, 0, 0.5552], ["O", "4i", 0.3182, 0, 0.0008], ["O", "4i", 0.3271, 0, 0.3138], ["O", "8j", 0.0343, 0.3013, 0.2696]], "relaxed_in": "r²SCAN", "starting_structure": "a calculated one from the Materials Project"}, "ground_state": {"method": "r²SCAN", "program": "our DFT code", "energy_above_hull_meV_per_atom": 33, "magnetic_order": "antiferromagnetic"}, "notes_on_the_results": {"notes": ["The remaining notes are on the crystal's structure and ground state.", "In its magnetic order, a distortion strains the crystal by up to 2.1% and shifts atoms by up to 0.08 Å, which is averaged out in the structure that is given.", "Without a U, the gap in r²SCAN of a compound with moments on an open d shell can be several times too narrow."]}, "run_times": {"this_property": ["Our DFT code, r²SCAN single point with Bader charges (34 atoms, 256 k-points, spin-polarised): 4.4 min on 16 vCPUs (AMD EPYC)."]}}